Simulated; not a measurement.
{"formula": "LaAlO3", "space_group": "R-3c", "property": "a dopant's or impurity's charge states, levels and formation energy", "of": {"defect": "In on La's site"}, "series": ["Guests on La's site in LaAlO3 (R-3c)", "In on La's site in different crystals"], "results": {"r²SCAN": {"method": {"name": "r²SCAN supercell at one k-point, searched from several starting structures in PBEsol, corrected for its size, and set against HSE06's band edges", "program": "VASP 6.6.1 for the supercells and the alignment of the band edges, and our DFT code for the host's permittivities, gap in HSE06 and competing phases, with our own scripts for the search, the relaxations and the size correction", "known_error": "As it's run here, against 16 measured levels of s and p elements on a site (12 in Si or Ge), this method was 0.09 eV off on average, or 7% of the gap (34% at worst), where guessing mid-gap is 31% off. That passed our mark. It gave no value for 2 more. The tests of the method as it's run here weren't blind: the calculation, and our rules for which values count, were refined after results on those cases had been seen, though nothing was fitted to them. Formation energies were checked only for 8 interstitial 3d metals in Si, and were 0.43 eV (16%) from measured ones on average, and mostly too low.", "formation_energies": "They are VASP's, all lowered by 0.10 eV, which is our DFT code's difference from it on single points at a charge of 0, each with its own elements. That is because VASP's PAW files here are lighter."}, "values": {"host_band_gap_in_HSE06_eV": 5.32, "stable_charges": [0, -2], "further_charges_may_be_stable": true, "transition_levels": [{"charges": "0/-2", "above_valence_band_eV": 3.58, "below_conduction_band_eV": 1.74}], "formation_energy_with_fermi_level_at_valence_band_top_eV": {"0": 1.56, "-1": 5.18, "-2": 8.71}, "formation_energy_with_fermi_level_in_mid_gap_eV": 1.56, "growth_for_these_energies": {"favours_the_defect": "most", "chemical_potentials_from_elements_at_0_K_eV": {"In": -0.02, "La": -5.18}, "in_equilibrium_with": ["solid In₂O₃ from the Materials Project", "solid Al₂O₃ from the Materials Project"]}, "capture_of_a_carrier": {"charge_before": -2, "captures": "hole", "zero_phonon_line_eV": 3.54, "relaxation_energy_eV": 0.91, "mean_phonon_energy_meV": 60, "huang_rhys_factor": 15.1, "classical_barrier_to_nonradiative_capture_eV": 1.89, "emission_peak_if_radiative_eV": 2.63, "emission_width_at_300_K_eV": 0.61}}, "bader_charges": {"method": "Bader's partition of r²SCAN's density in our DFT code, on VASP's structures and spins, in units of e. They are usually much smaller than formal charges.", "by_the_cell's_charge": {"+2": {"guest": 1.97, "atom_that_it_replaces": 2.15, "nearest_neighbours": [{"element": "O", "count": 7, "mean_charge": -1.44, "in_the_perfect_crystal": -1.58}]}, "0": {"guest": 1.93, "atom_that_it_replaces": 2.15, "nearest_neighbours": [{"element": "O", "count": 6, "mean_charge": -1.55, "in_the_perfect_crystal": -1.58}]}, "−2": {"guest": 0.82, "atom_that_it_replaces": 2.15, "nearest_neighbours": [{"element": "Al", "count": 4, "mean_charge": 2.6, "in_the_perfect_crystal": 2.6}, {"element": "O", "count": 12, "mean_charge": -1.59, "in_the_perfect_crystal": -1.58}]}}}, "second_code": {"method": "Our DFT code repeated the stable states in r²SCAN as single points on VASP's structures and spins, with its own PAW files and its own energies of the elements. It then searched each for a lower electronic state, with the spin free and the atoms held. The structures, the band edges, any change in a larger supercell and any hydrogen-like estimate are taken from the first calculation, so those aren't checked. For a localised carrier only the closed shell at its structure was repeated, since its energy is taken from that.", "levels_above_valence_band": {"(0/−2)": {"VASP_eV": 3.58, "dft_eV": 3.6, "difference_as_percent_of_the_gap": 0.3}}, "formation_energy_from_the_elements_in_mid_gap": {"VASP_eV": 6.81, "dft_eV": 6.71, "difference_as_percent": -1.5}, "search_by_charge": {"+2": "It found no state more than 0.05 eV lower.", "0": "It found no state more than 0.05 eV lower.", "−2": "It found no state more than 0.05 eV lower."}}, "g0w0": {"method": "Our DFT code ran G₀W₀ from r²SCAN, without spin–orbit coupling, on the host's own cell, with a k-mesh of 3×3×3, and on the defect's closed shells, with the supercell's 80 sites and one k-point. A closed shell's quasiparticle gives the level with the atoms held, and our own code corrects that for the cell's size, taking its charge as a point. VASP's energy of the relaxation that follows is added where an electron leaves, and subtracted where one arrives. A level that takes several electrons at once is the mean of its steps. These levels weren't converged in the cell's size or checked against measurements, and a d or f level can depend strongly on the functional from which G₀W₀ starts.", "host's_gap_eV": 5.89, "levels": {"(0/−2)": {"r²SCAN's_level_as_percent_of_HSE06's_gap": 67, "G₀W₀'s_level_above_its_valence_band_eV": 3.59, "as_percent_of_its_gap": 61, "steps": [{"from_charge": 0, "to_charge": -1, "G₀W₀'s_level_with_the_atoms_held_eV": 5.19, "r²SCAN's_relaxation_energy_eV": 1.52}, {"from_charge": -2, "to_charge": -1, "G₀W₀'s_level_with_the_atoms_held_eV": 2.59, "r²SCAN's_relaxation_energy_eV": 0.91}]}}}}, "HSE06": {"method": {"name": "HSE06 supercell at one k-point, with the atoms relaxed from where r²SCAN left them after a search in PBEsol, and corrected for its size", "program": "Our DFT code, after the semilocal runs in VASP 6.6.1, with our own scripts for the search, the relaxations and the size correction", "known_error": "As it's run here, against 18 measured levels of s and p elements on a site (13 in Si or Ge), this method was 0.08 eV off on average, or 9% of the gap (36% at worst), and mostly too high, where guessing mid-gap is 32% off. That passed our mark. The tests of the method as it's run here weren't blind: the calculation, and our rules for which values count, were refined after results on those cases had been seen, though nothing was fitted to them."}, "values": {"host_band_gap_eV": 5.48, "stable_charges": null, "transition_levels": [{"charges": "+2/0", "above_valence_band_eV": null, "below_conduction_band_eV": null}, {"charges": "0/-2", "above_valence_band_eV": 3.56, "below_conduction_band_eV": 1.92}]}}, "DD-RSH-CAM": {"method": {"name": "DD-RSH-CAM supercell at one k-point, with the atoms relaxed from where r²SCAN left them after a search in PBEsol, and corrected for its size", "program": "Our DFT code, after the semilocal runs in VASP 6.6.1, with our own scripts for the search, the relaxations and the size correction", "known_error": "As it's run here, against 16 measured levels of s and p elements on a site (13 in Si or Ge), this method was 0.10 eV off on average, or 10% of the gap (42% at worst), and mostly too high, where guessing mid-gap is 31% off. That passed our mark. It gave no value for 2 more. The tests of the method as it's run here weren't blind: the calculation, and our rules for which values count, were refined after results on those cases had been seen, though nothing was fitted to them."}, "values": {"host_band_gap_eV": 6.42, "stable_charges": null, "transition_levels": [{"charges": "+2/0", "above_valence_band_eV": null, "below_conduction_band_eV": null}, {"charges": "0/-2", "above_valence_band_eV": 4.25, "below_conduction_band_eV": 2.17}]}}}, "agreement": "This defect has no settled list of stable charges in HSE06 or DD-RSH-CAM, so the functionals aren't compared on those, or on whether it has donor or acceptor levels. The one level that can be compared is (0/−2): r²SCAN, HSE06 and DD-RSH-CAM put it 67%, 65% and 66% of the way up their gaps, and differ by 2% of the gap. Levels that aren't settled in HSE06 and DD-RSH-CAM are left out of this comparison, and may differ more. These results aren't independent: the hybrids start from r²SCAN's structures and spins, or from each other's, and try no other charge, and r²SCAN takes HSE06's band edges.", "formation_energy_from_the_elements_in_mid_gap": {"about": "The guest comes from its element at 0 K, and any atom that it replaces returns to its own, so no compound limits their chemical potentials. The Fermi level is in the middle of HSE06's gap, and each method has its own lowest charge there. The elements have r²SCAN's structures and magnetic orders in each method, but for weak moments and moves worth under 0.05 eV, and any change that r²SCAN found in a larger supercell is added in each. Unless it's noted otherwise, the r²SCAN and rev-vdW-DF2 values are VASP's, shifted by our DFT code's difference from it on single points in r²SCAN. The HSE06 value comes from the same code and supercells as its levels, with no dispersion forces. The rev-vdW-DF2 value comes from single points in VASP on r²SCAN's structures and spins, at each charge within 0.5 eV of the lowest in r²SCAN. HSE06's and rev-vdW-DF2's formation energies haven't been checked against measurements.", "r²SCAN": {"program": "VASP, shifted towards our DFT code", "charge": 0, "energy_eV": 6.71}, "HSE06": {"no_value": "It isn't settled in this method."}, "rev-vdW-DF2": {"program": "VASP, shifted towards our DFT code", "charge": 0, "energy_eV": 6.58}, "agreement": {"on_the_sign": "they agree", "spread_eV": 0.13, "spread_as_percent_of_the_mean_size": 2}}, "explaining_quantities": {"about": "These are for the first supercell, and the charges that came out stable, except those whose energy is only an estimate. Each functional relaxes from the last one's structure, and stops once it's predicted to gain under 8 meV more (16 in r²SCAN, after its first step), so distances may be a few hundredths of an Å off its own minimum, or still the last one's. One k-point can split bonds that should be equal, by as much as 6% for a soft centre in a narrow gap, and so a splitting of that size doesn't show a real distortion. A guest's move off its site may be false too. Orbitals are Kohn–Sham ones at the supercell's one k-point, which misses the band edges, and count from that functional's own valence-band top with no correction for the cell's charge, so they aren't transition levels. The nearest atoms needn't all be bonded.", "host_band_edges_on_r²SCAN's_structure_with_the_mean_potentials_aligned": {"r²SCAN": {"valence_band_top_eV": 0.0, "conduction_band_bottom_eV": 4.39}, "HSE06": {"valence_band_top_eV": -0.78, "conduction_band_bottom_eV": 4.54}}, "host_static_permittivity_in_r²SCAN_principal_values": [26.1, 26.1, 29.2], "r²SCAN": {"moments_and_shares": "within VASP's atomic spheres", "nearest_atoms_of_the_replaced_atom_Å": {"O": [2.52, 2.52, 2.52, 2.68, 2.68, 2.68, 2.68, 2.68, 2.68, 2.84, 2.85, 2.85]}, "by_charge": {"+2": {"is_settled": false, "nearest_atoms_Å": {"O": [2.22, 2.23, 2.26, 2.33, 2.36, 2.39, 2.44, 2.9, 2.97, 3.12], "Al": [2.94, 2.96]}, "guest_off_its_site_Å": 0.48, "largest_move_of_a_host_atom_Å": 1.23, "the_cell's_moment_μB": 0, "highest_filled_orbital": {"eV": -0.17, "percent_on_the_guest": 0}, "lowest_empty_orbital": {"eV": 3.05, "percent_on_the_guest": 6}}, "+1": {"is_settled": false, "nearest_atoms_Å": {"O": [2.25, 2.28, 2.28, 2.3, 2.51, 2.58, 2.69, 2.82, 2.93, 2.97, 3.03, 3.1]}, "guest_off_its_site_Å": 0.24, "largest_move_of_a_host_atom_Å": 0.44, "percent_of_the_trapped_carrier_on_the_guest": 0}, "0": {"nearest_atoms_Å": {"O": [2.27, 2.28, 2.33, 2.35, 2.46, 2.51, 2.79, 2.84, 2.86, 3.0, 3.06, 3.08]}, "guest_off_its_site_Å": 0.2, "largest_move_of_a_host_atom_Å": 0.43, "the_cell's_moment_μB": 0, "highest_filled_orbital": {"eV": -0.12, "percent_on_the_guest": 0}, "lowest_empty_orbital": {"eV": 3.63, "percent_on_the_guest": 52}}, "-2": {"nearest_atoms_Å": {"O": [2.68, 2.69, 2.7, 2.77, 2.78, 2.78, 2.78, 2.79, 2.8, 2.88, 2.88, 2.9]}, "guest_off_its_site_Å": 0.01, "largest_move_of_a_host_atom_Å": 0.18, "the_cell's_moment_μB": 0, "highest_filled_orbital": {"eV": 2.37, "percent_on_the_guest": 55}, "lowest_empty_orbital": {"eV": 4.83, "percent_on_the_guest": 0}}}}, "HSE06": {"moments_and_shares": "Hirshfeld's and Voronoi's, in our DFT code", "nearest_atoms_of_the_replaced_atom_Å": {"O": [2.49, 2.49, 2.5, 2.68, 2.68, 2.69, 2.69, 2.69, 2.69, 2.86, 2.88, 2.88]}, "by_charge": {"+2": {"is_settled": false, "nearest_atoms_Å": {"O": [2.21, 2.23, 2.25, 2.29, 2.37, 2.37, 2.44, 2.97, 2.97], "Al": [2.94, 2.95, 3.13]}, "guest_off_its_site_Å": 0.5, "largest_move_of_a_host_atom_Å": 1.26, "the_cell's_moment_μB": 0, "highest_filled_orbital": {"eV": -0.17, "percent_on_the_guest": 0}, "lowest_empty_orbital": {"eV": 4.8, "percent_on_the_guest": 16}}, "0": {"is_settled": false, "nearest_atoms_Å": {"O": [2.24, 2.26, 2.28, 2.33, 2.48, 2.5, 2.81, 2.86, 2.87, 3.01, 3.08, 3.09]}, "guest_off_its_site_Å": 0.21, "largest_move_of_a_host_atom_Å": 0.44, "the_cell's_moment_μB": 0, "highest_filled_orbital": {"eV": -0.12, "percent_on_the_guest": 0}, "lowest_empty_orbital": {"eV": 4.88, "percent_on_the_guest": 40}}, "-2": {"is_settled": false, "nearest_atoms_Å": {"O": [2.68, 2.68, 2.69, 2.79, 2.79, 2.79, 2.79, 2.81, 2.82, 2.9, 2.9, 2.93]}, "guest_off_its_site_Å": 0.02, "largest_move_of_a_host_atom_Å": 0.19, "the_cell's_moment_μB": 0, "highest_filled_orbital": {"eV": 2.62, "percent_on_the_guest": 49}, "lowest_empty_orbital": {"eV": 6.02, "percent_on_the_guest": 1}}}}, "DD-RSH-CAM": {"moments_and_shares": "Hirshfeld's and Voronoi's, in our DFT code", "nearest_atoms_of_the_replaced_atom_Å": {"O": [2.5, 2.51, 2.51, 2.68, 2.68, 2.68, 2.69, 2.69, 2.69, 2.86, 2.86, 2.87]}, "by_charge": {"+2": {"is_settled": false, "nearest_atoms_Å": {"O": [2.2, 2.23, 2.24, 2.28, 2.33, 2.35, 2.44, 2.96, 3.0, 3.13], "Al": [2.92, 2.94]}, "guest_off_its_site_Å": 0.51, "largest_move_of_a_host_atom_Å": 1.29, "the_cell's_moment_μB": 0, "highest_filled_orbital": {"eV": -0.17, "percent_on_the_guest": 0}, "lowest_empty_orbital": {"eV": 6.11, "percent_on_the_guest": 20}}, "0": {"is_settled": false, "nearest_atoms_Å": {"O": [2.25, 2.26, 2.29, 2.33, 2.46, 2.51, 2.8, 2.86, 2.87, 3.02, 3.08, 3.09]}, "guest_off_its_site_Å": 0.21, "largest_move_of_a_host_atom_Å": 0.45, "the_cell's_moment_μB": 0, "highest_filled_orbital": {"eV": -0.13, "percent_on_the_guest": 0}, "lowest_empty_orbital": {"eV": 5.97, "percent_on_the_guest": 41}}, "-2": {"is_settled": false, "nearest_atoms_Å": {"O": [2.68, 2.68, 2.7, 2.78, 2.78, 2.79, 2.79, 2.81, 2.81, 2.9, 2.9, 2.92]}, "guest_off_its_site_Å": 0.01, "largest_move_of_a_host_atom_Å": 0.19, "the_cell's_moment_μB": 0, "highest_filled_orbital": {"eV": 2.98, "percent_on_the_guest": 51}, "lowest_empty_orbital": {"eV": 7.05, "percent_on_the_guest": 1}}}}}, "structure": {"host": {"relaxed_in": "r²SCAN", "relaxed_by": "our DFT code", "cell": {"a": 5.369, "c": 13.111}, "sites": [["La", "6a", 0, 0, 0.25], ["Al", "6b", 0, 0, 0], ["O", "18e", 0.47, 0, 0.25]], "starting_structure": "a measured one from the Crystallography Open Database"}, "defect_in_r²SCAN": {"supercell_vectors_Å": [[-5.369, 3.1, 8.74], [-5.369, -3.1, -8.74], [0.0, -6.199, 8.74]], "the_16_nearest_atoms_from_the_guest_by_charge_Å": {"+2, not settled": [["O", -0.75, -0.51, -2.03], ["O", 2.03, 0.91, -0.23], ["O", 0.6, -1.23, 1.8], ["O", -0.85, 2.16, -0.27], ["O", -2.36, 0.01, 0.01], ["O", -0.87, 0.91, 2.03], ["O", -0.97, -2.24, -0.06], ["O", 1.77, -2.27, -0.31], ["Al", -2.26, -1.45, -1.21], ["Al", -2.25, 1.67, 0.97], ["O", 1.77, 2.39, -0.07], ["O", 0.66, 1.78, -2.48], ["Al", 0.47, -2.94, 0.94], ["Al", 0.46, 0.14, 3.14], ["O", 1.86, 1.16, 2.32], ["O", 1.92, -0.72, -2.48]], "+1, not settled": [["O", -0.97, -0.51, -1.97], ["O", 2.27, 0.17, -0.11], ["O", 0.33, -1.29, 1.85], ["O", -1.01, 2.05, -0.22], ["O", -1.17, 0.82, 2.06], ["O", -1.25, -2.26, -0.03], ["O", -2.69, 0.0, 0.0], ["O", 1.46, -2.39, -0.31], ["O", 1.52, 1.11, 2.24], ["O", 1.56, 2.53, -0.08], ["O", 0.44, 1.74, -2.44], ["O", 1.63, -0.77, -2.52], ["Al", -2.49, -1.46, -1.19], ["Al", -2.49, 1.62, 0.97], ["Al", 0.18, -2.99, 0.96], ["Al", 0.18, 0.11, 3.15]], "0": [["O", 2.27, 0.08, -0.11], ["O", -1.02, -0.5, -1.97], ["O", -1.06, 2.06, -0.22], ["O", 0.33, -1.35, 1.9], ["O", -1.21, 0.74, 2.0], ["O", -1.26, -2.17, 0.0], ["O", -2.79, 0.03, -0.04], ["O", 1.42, -2.44, -0.31], ["O", 1.46, 1.08, 2.21], ["O", 0.42, 1.72, -2.42], ["O", 1.54, 2.65, -0.05], ["O", 1.57, -0.81, -2.52], ["Al", 0.13, 0.1, 3.15], ["Al", -2.53, 1.61, 0.97], ["Al", -2.54, -1.46, -1.19], ["Al", 0.13, -3.01, 0.96]], "-2": [["O", -1.33, -2.33, 0.0], ["O", -1.33, 2.33, 0.0], ["O", 2.7, 0.0, 0.01], ["O", 1.34, -0.9, -2.26], ["O", -1.45, -0.68, -2.27], ["O", 0.14, -1.6, 2.27], ["O", -1.45, 0.7, 2.27], ["O", 1.34, 0.93, 2.26], ["O", 0.14, 1.62, -2.27], ["O", -2.88, 0.0, 0.01], ["O", 1.45, -2.49, 0.0], ["O", 1.46, 2.51, -0.01], ["Al", 0.01, 0.01, 3.26], ["Al", -2.67, -1.54, -1.09], ["Al", 0.01, 0.01, -3.27], ["Al", -2.66, 1.55, 1.09]]}}}, "notes": {"on all the methods": ["Charges from +2 to −2 were calculated, in a supercell of 80 atoms whose images lie 10.7 Å apart. There, at one mean-value k-point, away from Γ, VASP relaxed 52 defect structures with PBEsol, and then, with r²SCAN, the best at each charge that the defect held. A relaxation stops, often at its first step in the second functional, once it is predicted to gain under 4 meV more in the first or 8 meV in the second (16 after its first step), and that gain is counted. One that runs out of steps may have up to 50 meV left. The size correction (after Kumagai and Oba) uses a static permittivity of 26 to 29 by axis. Of the structures in PBEsol, 24 began from random distortions, at charges of +2, 0, −1 and −2, and twelve of these came to no usable end. Where PBEsol left other forms near the best there, the lowest few were relaxed in r²SCAN too. Last, three in PBEsol began from the best structure of a nearby charge. That stage found no clearly lower state that is counted.", "With r²SCAN, VASP also ran the states that are stable or nearly so in a larger supercell, of 200 atoms whose images lie 14.2 Å apart, but not every run there finished and came to rest. So they all keep the first cell's energies.", "Much of the conduction-band bottom lies on La, whose 4f levels r²SCAN misplaces, so the defect's levels are less sure than usual.", "An electron that might trap itself beside it wasn't sought.", "This In has no valence electron left to give once the defect's charge is 0, so at +2 the further holes are on the host's atoms.", "Only the nearest neighbours are listed, so longer bonds may be left out.", "Every value leaves out spin–orbit coupling, which in r²SCAN hardly changes the host's gap.", "The host was relaxed with its symmetry kept. On a coarser k-mesh that both codes took, VASP's gap with the supercell's PAW files differs from our DFT code's in HSE06 by +0.005 eV (+0.1%), and in DD-RSH-CAM by +0.012 eV (+0.2%).", "DD-RSH-CAM's share of exact exchange comes from the electronic permittivity in r²SCAN, and wasn't made self-consistent. Fitted to the screening in the random-phase approximation on r²SCAN's bands, its inverse range is 1.53 Å⁻¹.", "The search can still miss a lower structure. In 91 settled defects of a random sample, twelve further random starting structures at each charge that they held lowered the least energy at some Fermi level by over 0.1 eV in 11, in r²SCAN's first supercell. The median of those falls was 0.4 eV (17% of the gap), and the largest 1.9 eV. Counting unstable charges too, 27 of 424 states fell by over 0.1 eV. This record's values include no such further random structures.", "To scale any error here, 0.1 eV is 1.9% of this crystal's gap in HSE06. The tests and other runs of ours that the methods' notes cite mostly used earlier builds of the programs."], "on r²SCAN": ["Aligned by the mean electrostatic potential, HSE06's valence-band top lies 0.78 eV below r²SCAN's, and its conduction-band bottom 0.14 eV above r²SCAN's, whose gap is 4.39 eV with the supercell's settings. Unless it is said below, a deep level stays put while those edges move, so its depth changes by that edge's shift.", "The level (0/−2) takes more than one electron at once, but there the charge −1 lies 0.04 eV higher, so near that a negative U isn't shown.", "At a charge of 0, it has 9 O at 2.27 to 2.86 Å, where La had 12 O at 2.52 to 2.85 Å (of which 3 O are now 3.00 to 3.08 Å away). At a charge of +2, it has 9 O at 2.22 to 2.97 Å, where La had 12 O at 2.52 to 2.85 Å (of which 3 O are now 3.12 to 3.22 Å away), and lies 0.5 Å off the site, and one O atom has moved 1.2 Å towards the defect's site, and two O have formed a bond of 1.51 Å. At a charge of −2, it has 12 O at 2.68 to 2.90 Å and 4 Al at 3.27 Å, where La had 12 O at 2.52 to 2.85 Å and 4 Al at 3.28 Å. At a charge of +1 the defect has the localised hole. 55% of its orbital is on one O, with 23% in all on two more O nearby. The first O's 2 bonds to Al, of 1.87 Å, lengthen by 0.04 Å, and its 3 bonds to La, of 2.46 to 2.78 Å, change by between −0.01 and +0.20 Å.", "At a charge of −2 the defect can capture a hole from the valence-band top, which frees 3.54 eV. The atoms then move, by 4.0 amu^½ Å in mass-weighted distance, and give 0.91 eV to phonons, so the emission peaks at 2.63 eV. Of that relaxation, 0.42 eV is the correction for the cell's size, mostly for the ions' polarisation beyond it. The motion and its forces are only those within the cell. By the forces that set off that motion, the phonons' mean energy is 60 meV, and so the Huang–Rhys factor is 15. That makes the band 0.55 eV wide at half its height in the cold, and 0.61 eV at 300 K. The two states' parabolas cross 1.9 eV up, which is the classical barrier to capture without light. Any error in HSE06's gap passes into these energies. This capture is at the level (−1/−2), 3.54 eV above the valence-band top and 1.78 eV below the conduction-band bottom. That isn't among the levels above, since the state at a charge of −1 misses being stable by 0.04 eV where it comes nearest. In that state, with one unpaired electron and 54% of the atoms' spin on one In, it has 12 O at 2.49 to 2.88 Å, where La had 12 O at 2.52 to 2.85 Å. Stiff modes rule the phonons' mean energy, so the Huang–Rhys factor is a lower bound. The hole is taken from its band's edge, though by this method it first traps itself in this crystal, by 0.36 eV, which would lower the zero-phonon line by as much. In our tests of an earlier version of this method in GaN, emission peaks were 0.15 to 0.9 eV too low, or 4 to 26% of its gap.", "A hole traps itself beside it by 0.49 eV, and in the perfect crystal by 0.36 eV, so the defect hardly binds it, and the energy and levels at a charge of +1 aren't counted. Whether a charge more positive than 0 is stable isn't known, since that turns on an energy that this method can't give.", "These numbers aren't settled, and are only for information. With the Fermi level at the valence-band top, the formation energy came out at 0.78 eV at a charge of +2 and 1.07 eV at +1. A localised carrier's energy is from an orbital of the distorted cell without it, and moves with its band edge from r²SCAN to HSE06. Counted from the valence-band top, the runs put the level (+2/+1) at 0.29 eV and the level (+1/0) at 0.49 eV.", "O₂ is taken as no richer than at 1000 K and 1 bar, and all else is at 0 K. With the Fermi level less than 0.96 eV below the conduction-band bottom its energy is below zero, so it would form until it had pushed the Fermi level back.", "HSE06 often makes so wide a gap too narrow, by a few tenths of an eV or, in the widest, by over 2 eV, so levels may lie further from one edge or both than is given, and one just inside the true gap may be missed. The edges' error also passes into the formation energies of charged states, and of those with a shallow or localised carrier.", "The chemical potentials rest on energies at 0 K in r²SCAN, by our DFT code, of the elements, the host and any competing phases, each relaxed within its symmetry and searched for lower magnetic states in small cells. Those phases were picked from lists of known and predicted crystals by earlier calculations and learned potentials' estimates, so one may have been missed. Unmeasured cells that seem to be only the host with a little of the guest weren't counted.", "The formation energy depends only on the difference between the two chemical potentials, and other pairs may give the same.", "Between the charges +2 and 0 this In's Bader charge changes by only 0.04 e, so the carriers that make that difference probably lie mostly on the host's atoms."], "on HSE06": ["Our DFT code then relaxed the perfect cell and five of the defect's structures in HSE06, on the same lattice. The perfect cell's atoms moved by up to 0.03 Å, which gained 0.03 eV, and the defect's structures were given the same moves beforehand. The valence-band top and the gap of 5.48 eV are HSE06's by our DFT code for the crystal's own cell, whose atoms were relaxed likewise, but on a k-mesh and with its symmetry kept. That widened the gap by 0.16 eV.", "The study in r²SCAN has these doubts. A hole traps itself beside it by 0.49 eV, and in the perfect crystal by 0.36 eV, so the defect hardly binds it, and the energy and levels at a charge of +1 aren't counted. Whether a charge more positive than 0 is stable isn't known, since that turns on an energy that this method can't give. The hybrid started only from its structures, so a level beside a charge of +1 isn't settled here either.", "At each structure's end our DFT code searched for a lower electronic state, with the net spin free. The atoms were held in that search, so it can miss a state that is lower only once they have moved. For the states that count it found none more than 0.03 eV lower.", "As the Fermi level rises through the gap, the defect's charge seems to go from +2 to 0, then −2. (+2/0) isn't settled, and came out 0.50 eV above the valence-band top and 4.98 eV below the conduction-band bottom. It takes more than one electron at once (negative U), and there the charge +1 lies 0.36 eV higher. (0/−2) lies 3.56 eV above the valence-band top and 1.92 eV below the conduction-band bottom. It takes more than one electron at once (negative U), and there the charge −1 lies 0.10 eV higher.", "Counting from the valence-band top, the study from r²SCAN's energies, in HSE06's gap of 5.32 eV on r²SCAN's structure, has (+2/+1) at 0.29 eV; (+1/0) at 0.49 eV; (0/−2) at 3.58 eV. That study's energy at a charge of +1 isn't plain r²SCAN's, whose self-interaction tends to spread a carrier. The trapped hole's energy is taken from its orbital, as calculated in the same structure without that carrier. Not all of that study's levels are settled.", "At a charge of 0, it has 9 O at 2.24 to 2.87 Å, where La had 12 O at 2.49 to 2.87 Å (of which 3 O are now 3.01 to 3.09 Å away). At a charge of +2, it has 9 O at 2.21 to 2.97 Å, where La had 12 O at 2.49 to 2.87 Å (of which 3 O are now 3.14 to 3.24 Å away), and lies 0.5 Å off the site, and one O atom has moved 1.3 Å off its site, and two O have formed a bond of 1.47 Å. At a charge of −2, it has 12 O at 2.68 to 2.93 Å and 4 Al at 3.27 Å, where La had 12 O at 2.49 to 2.87 Å and 4 Al at 3.28 Å.", "The defect's own relaxation in HSE06 gained 0.06 eV at +2, 0.05 eV at +1, 0.02 eV at 0, 0.02 eV at −1 and 0.03 eV at −2. With self-interaction taken out, the study in r²SCAN traps a hole 0.49 eV from the valence-band top, at a charge of +1. Methods can differ by half an eV or more on such a carrier, even on one structure.", "The following capture's numbers are only for information, and aren't settled, since one of its two states isn't counted as stable. At a charge of −2 the defect can capture a hole from the valence-band top, which frees 3.46 eV. The atoms then move, by 4.1 amu^½ Å in mass-weighted distance, and give 1.07 eV to phonons, so the emission peaks at 2.38 eV. Of that relaxation, 0.43 eV is the correction for the cell's size, mostly for the ions' polarisation beyond it. The motion and its forces are only those within the cell. By the forces that set off that motion, the phonons' mean energy is 60 meV, and so the Huang–Rhys factor is 18. That makes the band 0.60 eV wide at half its height in the cold, and 0.66 eV at 300 K. The two states' parabolas cross 1.3 eV up, which is the classical barrier to capture without light. Any error in HSE06's gap passes into these energies. This capture is at the level (−1/−2), 3.46 eV above the valence-band top and 2.02 eV below the conduction-band bottom. That isn't among the levels above, since the state at a charge of −1 misses being stable by 0.10 eV where it comes nearest. In that state, with one unpaired electron and 48% of the atoms' spin on one In, it has 12 O at 2.48 to 2.90 Å, where La had 12 O at 2.49 to 2.87 Å.", "HSE06 often makes so wide a gap too narrow, by a few tenths of an eV or, in the widest, by over 2 eV, so levels may lie further from one edge or both than is given, and one just inside the true gap may be missed.", "At a charge of +2, some of the holes are in a bond between the host's own O atoms. In HSE06 the lowest such bond that we found in the perfect crystal, calculated likewise, has its own level (+2/0) 0.11 eV above the valence-band top."], "on DD-RSH-CAM": ["Our DFT code then relaxed the perfect cell and five of the defect's structures in DD-RSH-CAM, on the same lattice. The perfect cell's atoms moved by up to 0.02 Å, which gained 0.02 eV, and the defect's structures were given the same moves beforehand. The valence-band top and the gap of 6.42 eV are DD-RSH-CAM's by our DFT code for the crystal's own cell, whose atoms were relaxed likewise, but on a k-mesh and with its symmetry kept. That widened the gap by 0.10 eV. DD-RSH-CAM's share of exact exchange falls from 100% at short range to 23% at long range, which is the inverse of the crystal's electronic permittivity, and is half way between at 0.3 Å.", "The study in r²SCAN has these doubts. A hole traps itself beside it by 0.49 eV, and in the perfect crystal by 0.36 eV, so the defect hardly binds it, and the energy and levels at a charge of +1 aren't counted. Whether a charge more positive than 0 is stable isn't known, since that turns on an energy that this method can't give. The hybrid started only from its structures, so a level beside a charge of +1 isn't settled here either.", "At each structure's end our DFT code searched for a lower electronic state, with the net spin free. The atoms were held in that search, so it can miss a state that is lower only once they have moved. For the states that count it found none more than 0.03 eV lower.", "As the Fermi level rises through the gap, the defect's charge seems to go from +2 to 0, then −2. (+2/0) isn't settled, and came out 1.31 eV above the valence-band top and 5.11 eV below the conduction-band bottom. It takes more than one electron at once (negative U), and there the charge +1 lies 0.36 eV higher. (0/−2) lies 4.25 eV above the valence-band top and 2.17 eV below the conduction-band bottom. It takes more than one electron at once (negative U), and there the charge −1 lies 0.11 eV higher.", "Counting from the valence-band top, the study from r²SCAN's energies, in HSE06's gap of 5.3 eV, has (+2/+1) at 0.29 eV; (+1/0) at 0.49 eV; (0/−2) at 3.58 eV. That puts (+2/+1) 5.03 eV, (+1/0) 4.83 eV and (0/−2) 1.74 eV below HSE06's conduction-band bottom. That study's energy at a charge of +1 isn't plain r²SCAN's, whose self-interaction tends to spread a carrier. The trapped hole's energy is taken from its orbital, as calculated in the same structure without that carrier. Not all of that study's levels are settled.", "At a charge of 0, it has 9 O at 2.25 to 2.87 Å, where La had 12 O at 2.51 to 2.86 Å (of which 3 O are now 3.02 to 3.09 Å away). At a charge of +2, it has 9 O at 2.20 to 3.00 Å, where La had 12 O at 2.51 to 2.86 Å (of which 3 O are now 3.13 to 3.26 Å away), and lies 0.5 Å off the site, and one O atom has moved 1.3 Å off its site, and two O have formed a bond of 1.45 Å. At a charge of −2, it has 12 O at 2.68 to 2.92 Å and 5 Al at 3.27 Å, where La had 12 O at 2.51 to 2.86 Å and 5 Al at 3.28 Å.", "The defect's own relaxation in DD-RSH-CAM gained 0.09 eV at +2, 0.09 eV at +1, 0.02 eV at 0, 0.02 eV at −1 and 0.03 eV at −2. With self-interaction taken out, the study in r²SCAN traps a hole 0.49 eV from the valence-band top, at a charge of +1. Methods can differ by half an eV or more on such a carrier, even on one structure.", "The following capture's numbers are only for information, and aren't settled, since one of its two states isn't counted as stable. At a charge of −2 the defect can capture a hole from the valence-band top, which frees 4.14 eV. The atoms then move, by 4.1 amu^½ Å in mass-weighted distance, and give 1.07 eV to phonons, so the emission peaks at 3.07 eV. Of that relaxation, 0.42 eV is the correction for the cell's size, mostly for the ions' polarisation beyond it. The motion and its forces are only those within the cell. By the forces that set off that motion, the phonons' mean energy is 62 meV, and so the Huang–Rhys factor is 17. That makes the band 0.61 eV wide at half its height in the cold, and 0.66 eV at 300 K. The two states' parabolas cross 2.2 eV up, which is the classical barrier to capture without light. Any error in DD-RSH-CAM's gap passes into these energies. This capture is at the level (−1/−2), 4.14 eV above the valence-band top and 2.28 eV below the conduction-band bottom. That isn't among the levels above, since the state at a charge of −1 misses being stable by 0.11 eV where it comes nearest. In that state, with one unpaired electron and 49% of the atoms' spin on one In, it has 12 O at 2.48 to 2.90 Å, where La had 12 O at 2.51 to 2.86 Å.", "In our tests on oxides of Zn, Cd or main-group metals, DD-RSH-CAM's gap was usually wider than the measured one, in nine of them by 0.7 eV on average. So this gap may be too wide, and levels may lie nearer one edge or both than is given.", "At a charge of +2, some of the holes are in a bond between the host's own O atoms. In DD-RSH-CAM the lowest such bond that we found in the perfect crystal, calculated likewise, has its own level (+2/0) 0.89 eV above the valence-band top."]}, "run_times": ["HSE06 single point, with a search for lower states, in our DFT code, 2 runs (80 atoms): 240 to 409 s each on 8 vCPUs (AMD EPYC, Intel Xeon).", "HSE06 relaxation, with a search for lower states, in our DFT code, 7 runs (80 atoms): 300 to 1,716 s each on 8 vCPUs (AMD EPYC, Intel Xeon).", "HSE06 band edges of the host in our DFT code (10 atoms): 9 s on 16 vCPUs (AMD EPYC).", "HSE06 relaxation of the host's own cell in our DFT code (10 atoms): 35 s on 8 vCPUs (Intel Xeon).", "HSE06 band edges of the host in our DFT code (10 atoms): 36 s on 8 vCPUs (Intel Xeon).", "DD-RSH-CAM single point, with a search for lower states, in our DFT code, 2 runs (80 atoms): 349 to 474 s each on 8 vCPUs (AMD EPYC).", "DD-RSH-CAM relaxation, with a search for lower states, in our DFT code, 7 runs (80 atoms): 354 to 2,592 s each on 8 vCPUs (AMD EPYC, Intel Xeon).", "DD-RSH-CAM band edges of the host in our DFT code (10 atoms): 19 s on 16 vCPUs (AMD EPYC).", "DD-RSH-CAM relaxation of the host's own cell in our DFT code (10 atoms): 54 s on 8 vCPUs (Intel Xeon).", "DD-RSH-CAM band edges of the host in our DFT code (10 atoms): 38 s on 8 vCPUs (AMD EPYC).", "HSE06 single point of a reference in our DFT code, 2 runs (1 to 4 atoms): 26 to 67 s each on 8 vCPUs (AMD EPYC).", "r²SCAN single point, with a search for lower states, in our DFT code, 5 runs (80 atoms): 40 to 81 s each on 8 vCPUs (AMD EPYC).", "r²SCAN single point of a reference in our DFT code, 2 runs (1 to 4 atoms): 4 to 5 s each on 8 vCPUs (AMD EPYC).", "G₀W₀ of the host in our DFT code (10 atoms): 23 s on 16 vCPUs (Intel Xeon).", "G₀W₀ of a doped supercell in our DFT code, 2 runs (80 atoms): 59 to 189 s each on 16 vCPUs (AMD EPYC)."]}